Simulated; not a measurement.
{"series": "Films of TiSi2 (C49) with diffuse faces", "what_changes": "the face and the current's direction", "about": "These values are gathered from the members' own records, and the series may have further members that aren't given here. A pair of members is compared in the methods that have both. The methods disagree on it if two put it in opposite orders, each by more than any stated margin, and it's otherwise too close to tell if one is within that margin. Signs are counted likewise. A percentage is null where the mean size is within the margin. Agreement between methods doesn't show that they're right.", "quantities": [{"quantity": "the resistivity at 10 nm and 295 K, in µΩ cm", "methods_and_checks": ["Plane-wave PAW DFT, on perfect crystals, each at its functional's own 0 K lattice. Each film or square line is a flawless single crystal at 295 K, with the bulk's bands, and with walls that are assumed to scatter every electron diffusely. Grain boundaries, liners, surface states and confinement are left out, so the narrowest widths only show that model's limit. It's solved in the relaxation-time approximation, in which each state takes the transport time of the nearest patch of the Fermi surface in the bulk's full Boltzmann solution for scattering by phonons. A mean is over 192 evenly spread orientations, as for long grains in series. This model passed its lab check on elemental metals' films. With diffuse faces the main method differed from 16 measured rises in resistivity of thin single-crystal films, of 6 elemental metals and nearly all from one laboratory, by 39% on average (12 too low), where our limit for passing is 50%, and gave about half of the one magnet's. It differed from 12 less certain values by a factor of 1.5 on average. An earlier study of this model missed a stricter limit on more films. Lines are unchecked. No compound has a firm check. The indices count a conventional cell whose a, b and c are 3.53, 13.51 and 3.57 Å."], "members": [{"member": "(001), with the current along [100]", "r²SCAN": 23.1, "PBEsol": 21.1, "RPBE": 24.9}, {"member": "(001), with the current at right angles to [100]", "r²SCAN": 62.9, "PBEsol": 57.5, "RPBE": 64.1}, {"member": "(100), with the current along [001]", "r²SCAN": 21.3, "PBEsol": 20.3, "RPBE": 23.1}, {"member": "(100), with the current at right angles to [001]", "r²SCAN": 59.1, "PBEsol": 54.7, "RPBE": 60.3}, {"member": "(010), with the current along [100]", "r²SCAN": 18.4, "PBEsol": 16.7, "RPBE": 19.8}, {"member": "(010), with the current at right angles to [100]", "r²SCAN": 18.9, "PBEsol": 17.7, "RPBE": 20.6}, {"member": "(110), with the current along [001]", "r²SCAN": 21.2, "PBEsol": 20.2, "RPBE": 23.0}, {"member": "(110), with the current at right angles to [001]", "r²SCAN": 56.6, "PBEsol": 52.3, "RPBE": 58.0}, {"member": "(101), with the current along [10-1]", "r²SCAN": 24.5, "PBEsol": 22.0, "RPBE": 26.3}, {"member": "(101), with the current at right angles to [10-1]", "r²SCAN": 62.2, "PBEsol": 56.9, "RPBE": 63.6}, {"member": "(011), with the current along [100]", "r²SCAN": 23.0, "PBEsol": 21.0, "RPBE": 24.8}, {"member": "(011), with the current at right angles to [100]", "r²SCAN": 60.8, "PBEsol": 55.6, "RPBE": 62.1}, {"member": "(111), with the current along [10-1]", "r²SCAN": 24.4, "PBEsol": 21.8, "RPBE": 26.2}, {"member": "(111), with the current at right angles to [10-1]", "r²SCAN": 60.7, "PBEsol": 55.6, "RPBE": 62.1}], "agreement": {"margin": 0.4, "all methods": {"on_each_member's_sign": {"agree": 14, "disagree": 0}, "on_each_pair's_order": {"agree": 87, "disagree": 0, "too_close_to_tell": 4}}, "PBEsol against r²SCAN": {"on_each_member's_sign": {"agree": 14, "disagree": 0}, "on_each_pair's_order": {"agree": 87, "disagree": 0, "too_close_to_tell": 4}, "mean_difference": -3.12, "mean_absolute_difference_as_percent_of_the_mean_size": 8.1, "mean_absolute_difference_in_changes_between_members_as_percent_of_their_mean_size": 9.3}, "RPBE against r²SCAN": {"on_each_member's_sign": {"agree": 14, "disagree": 0}, "on_each_pair's_order": {"agree": 87, "disagree": 0, "too_close_to_tell": 4}, "mean_difference": 1.56, "mean_absolute_difference_as_percent_of_the_mean_size": 4.1, "mean_absolute_difference_in_changes_between_members_as_percent_of_their_mean_size": 1.3}}}]}